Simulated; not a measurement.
{"material": "amorphous SiO₂/largely crystalline HfO₂ with an oxide layer of 50% Be and 50% Cs", "family": "dipole layers between amorphous silica and largely crystalline hafnia", "design": {"dopant": "Cs", "codopant": "Be", "share": 50}, "added_cations_1e14_per_cm2": {"Be": 3.63, "Cs": 3.63}, "method": "Learned potentials made this structure. NEP89 quenched the two films, and PET-MAD relaxed them, and then, with every mass set to 25 u, melted the middle of the stack at 5000 K, held it at 3200 K for 4.5 ps, cooled it to 1400 K in 9 ps and then to 100 K, and relaxed it. r²SCAN at 500 eV (PAW, Γ point, dipole correction) then relaxed it for up to 12 steps, towards 0.12 eV/Å. Atoms tagged 0 stayed where the potentials put them, and those tagged 2 moved as one body. The undoped stacks' and crystalline oxides' values were calculated beforehand in the DFT code, with the same PAW files. A threshold shift is the vacuum step of a blank, which is the same stack with a layer of HfO₂, less this stack's.", "check_against_measurements": "This method missed its check: for six elements, differences between mean shifts were 0.32 V off, where 0.25 was allowed and predicting no change gives 0.44. That supports a large change's direction, and not its size. The other quantities are unchecked. No measured shift was compared for Be. No measured shift was compared for Cs.", "limits": "There is no silicon channel, gate metal or fixed charge, and the layer was put at the interface by hand. The potentials have no explicit long-range electrostatics. PET-MAD's energies favour large dipoles more than r²SCAN's do, so it probably exaggerates differences between layers. The slab's free faces can set its gap. The melt's height is fixed by an assumed volume for each oxide, which the added thickness mostly repeats.", "note": "This is one small glass. Its step scatters from glass to glass by 0.6 to 1.2 V, depending on the layer, so only the mean of many is a prediction. A state's shares are as the DFT code divides it among the atoms, and another division would give other shares.", "zero_of_the_shifts": "The blank only adds HfO₂ to HfO₂, which should shift nothing, yet its vacuum step lies 0.26 ± 0.05 V from that of the stack with no layer, for an unknown cause. So the zero of these shifts is unsure by about that much, and those from the blank were mostly more negative than the measured ones.", "threshold_shift_of_all_cells_V": {"mean": -1.373, "standard_error": 0.101, "cells": 124, "mean_from_the_stack_with_no_layer": -1.105}, "r2SCAN": {"vacuum_step_hafnia_less_silica_eV": -0.875, "slab_gap_eV": 4.057, "highest_filled_state_shares": {"Si": 0.05, "O": 0.9, "Hf": 0.0, "Be": 0.0, "Cs": 0.05}, "lowest_empty_state_shares": {"Si": 0.0, "O": 0.39, "Hf": 0.6, "Be": 0.01, "Cs": 0.0}, "threshold_shift_V": 0.024, "largest_force_left_eV_per_angstrom": 0.551, "dopants": {"Be": {"effective_coordination_number": 3.45, "oxygen_bond_angstrom": 1.607, "share_of_its_oxygens_on_Si": 0.15, "share_of_its_oxygens_on_Hf": 0.92}, "Cs": {"effective_coordination_number": 5.08, "oxygen_bond_angstrom": 3.127, "share_of_its_oxygens_on_Si": 0.5, "share_of_its_oxygens_on_Hf": 0.56}}, "Si_O_Si_bridges": 45, "oxygens_on_one_Si": 6, "O_O_bonds": 0}, "structure_from_the_learned_potentials": {"cell_angstrom": [10.5, 10.5, 29.0], "elements": "Si O Si O O O O O O Si O O O O Si Si O Si O Si O O O O Si O Si Si O O Si O O Si Si Si O O O Si O Si O O O Si Si Si Si O O O O O O O O O O O Si Si O O Si O O Si O O O O O O O Hf Hf O O Hf O O O Hf O O Hf O Hf O O Hf O Hf O O Hf Hf O O Hf O O Hf O O O O Hf Hf Hf O O O O O Hf O Hf O O O O O O O O Hf Hf O O O Hf Hf Hf O O O O O O Hf Hf O Be O O Cs O Cs Cs Cs O O Be Be Be O", "tags": "00010100001101010001111001111001111101100101001000011001000111011110001111212111112121212121211111221211212122221112212222211211122122121222122211111111111111", "positions_angstrom": [[9.522, 5.212, 6.387], [1.116, 10.161, 7.598], [8.882, 2.516, 6.38], [2.485, 9.564, 11.604], [2.77, 6.05, 5.554], [8.367, 3.09, 12.397], [8.828, 3.955, 5.603], [6.67, 3.954, 8.953], [2.35, 8.626, 5.672], [1.227, 9.735, 6.008], [1.781, 6.981, 11.714], [10.082, 5.293, 12.36], [7.623, 1.512, 6.113], [4.0, 8.015, 10.177], [9.323, 7.994, 6.327], [3.422, 4.395, 9.106], [2.025, 3.406, 5.292], [4.542, 7.228, 8.838], [2.175, 1.933, 7.343], [3.255, 0.358, 10.94], [8.501, 1.225, 10.515], [0.785, 1.762, 9.537], [2.579, 1.75, 11.492], [5.944, 7.46, 8.019], [6.15, 8.318, 6.639], [4.801, 0.271, 11.261], [0.086, 6.823, 11.929], [10.355, 8.11, 9.353], [2.942, 0.35, 9.342], [8.635, 5.38, 7.755], [1.447, 2.0, 5.886], [7.017, 9.597, 10.527], [6.237, 2.475, 10.906], [7.304, 5.194, 16.582], [9.555, 3.953, 11.642], [1.522, 2.686, 10.671], [1.71, 0.561, 5.165], [4.249, 3.043, 9.368], [7.247, 5.029, 18.244], [3.375, 7.465, 6.123], [9.518, 6.581, 5.544], [7.528, 1.891, 11.659], [7.717, 8.217, 6.219], [4.364, 5.682, 9.4], [3.365, 7.484, 7.748], [2.111, 4.739, 6.268], [2.459, 8.144, 10.771], [8.258, 4.146, 8.73], [6.875, 0.624, 7.279], [3.033, 4.495, 7.564], [9.944, 7.774, 7.833], [10.052, 7.831, 12.982], [0.358, 2.996, 11.728], [5.924, 9.937, 6.731], [8.842, 2.826, 7.978], [9.638, 9.468, 9.895], [4.935, 7.755, 5.668], [0.576, 4.932, 6.767], [10.242, 9.147, 5.638], [1.452, 8.308, 9.513], [8.264, 10.291, 9.75], [5.795, 2.684, 9.372], [5.98, 1.523, 8.272], [9.965, 6.937, 10.395], [6.091, 9.96, 11.896], [9.001, 4.257, 10.16], [5.714, 5.625, 16.421], [1.67, 0.915, 8.495], [10.326, 1.927, 6.008], [8.086, 10.448, 8.124], [2.126, 4.087, 10.078], [5.741, 8.808, 12.867], [1.836, 1.094, 15.909], [3.422, 6.719, 18.029], [1.474, 4.736, 23.831], [10.41, 0.992, 16.26], [8.479, 6.182, 22.301], [8.134, 1.262, 15.515], [10.042, 9.469, 16.174], [9.579, 7.756, 17.032], [8.36, 3.712, 20.095], [5.314, 8.988, 19.659], [6.722, 2.346, 21.825], [10.189, 2.827, 19.728], [1.467, 2.293, 23.768], [3.154, 4.241, 18.071], [3.222, 3.589, 23.407], [8.592, 6.444, 20.131], [6.724, 3.596, 23.411], [0.7, 6.554, 17.051], [4.977, 9.987, 23.827], [3.328, 2.744, 19.601], [10.221, 7.588, 21.81], [3.434, 7.817, 19.673], [6.429, 1.648, 18.047], [7.798, 8.125, 17.956], [4.658, 0.003, 18.494], [6.209, 1.412, 16.112], [6.727, 10.316, 22.014], [8.48, 9.994, 23.825], [6.755, 2.557, 19.766], [3.227, 5.06, 22.015], [1.733, 6.525, 20.119], [10.027, 10.288, 19.638], [10.223, 10.315, 22.004], [8.553, 1.171, 20.189], [3.222, 2.339, 21.819], [7.468, 3.73, 15.86], [4.977, 0.93, 22.305], [10.227, 8.842, 23.393], [1.474, 0.927, 22.292], [10.216, 2.342, 21.814], [8.544, 9.021, 20.441], [1.532, 3.617, 19.885], [5.346, 10.212, 16.652], [8.475, 2.3, 23.777], [4.977, 6.178, 22.304], [10.106, 1.348, 18.197], [3.228, 8.841, 23.397], [6.737, 7.594, 21.819], [3.23, 7.587, 21.815], [3.229, 10.312, 22.007], [4.971, 4.739, 23.835], [1.108, 0.921, 20.223], [4.945, 1.246, 20.19], [1.476, 7.546, 23.763], [3.375, 1.562, 18.026], [1.467, 5.434, 18.479], [7.021, 7.926, 19.703], [8.486, 7.55, 23.776], [6.726, 5.066, 22.022], [10.114, 2.758, 15.407], [8.475, 0.934, 22.299], [1.476, 6.173, 22.297], [4.894, 5.336, 18.238], [4.97, 2.296, 23.781], [10.07, 4.61, 18.646], [4.982, 7.546, 23.774], [8.476, 4.744, 23.832], [10.226, 5.06, 22.011], [2.992, 9.432, 18.689], [6.732, 8.844, 23.403], [10.222, 3.59, 23.403], [1.478, 9.987, 23.818], [8.605, 2.762, 15.448], [8.41, 6.272, 16.108], [7.008, 0.699, 12.616], [3.254, 8.523, 15.232], [10.386, 8.416, 18.959], [10.276, 0.02, 12.993], [7.209, 6.5, 13.27], [2.043, 3.946, 14.442], [5.12, 3.762, 19.62], [4.436, 2.156, 15.649], [8.577, 5.048, 19.222], [9.614, 7.748, 20.248], [3.195, 1.62, 16.415], [5.162, 6.481, 19.982]]}, "structure_after_r2SCAN": {"cell_angstrom": [10.5, 10.5, 29.0], "elements": "Si O Si O O O O O O Si O O O O Si Si O Si O Si O O O O Si O Si Si O O Si O O Si Si Si O O O Si O Si O O O Si Si Si Si O O O O O O O O O O O Si Si O O Si O O Si O O O O O O O Hf Hf O O Hf O O O Hf O O Hf O Hf O O Hf O Hf O O Hf Hf O O Hf O O Hf O O O O Hf Hf Hf O O O O O Hf O Hf O O O O O O O O Hf Hf O O O Hf Hf Hf O O O O O O Hf Hf O Be O O Cs O Cs Cs Cs O O Be Be Be O", "tags": "00010100001101010001111001111001111101100101001000011001000111011110001111212111112121212121211111221211212122221112212222211211122122121222122211111111111111", "positions_angstrom": [[9.522, 5.212, 6.387], [1.116, 10.161, 7.598], [8.882, 2.516, 6.38], [2.475, 9.566, 11.582], [2.77, 6.05, 5.554], [8.352, 3.136, 12.366], [8.828, 3.955, 5.603], [6.67, 3.954, 8.953], [2.35, 8.626, 5.672], [1.227, 9.735, 6.008], [1.773, 6.962, 11.668], [10.04, 5.336, 12.355], [7.623, 1.512, 6.113], [3.994, 8.018, 10.168], [9.323, 7.994, 6.327], [3.421, 4.388, 9.105], [2.025, 3.406, 5.292], [4.542, 7.228, 8.838], [2.175, 1.933, 7.343], [3.265, 0.349, 10.938], [8.519, 1.254, 10.497], [0.792, 1.765, 9.536], [2.597, 1.759, 11.491], [5.944, 7.46, 8.019], [6.15, 8.318, 6.639], [4.803, 0.262, 11.315], [0.081, 6.857, 11.908], [10.361, 8.123, 9.351], [2.959, 0.365, 9.337], [8.635, 5.38, 7.755], [1.447, 2.0, 5.886], [7.018, 9.644, 10.505], [6.238, 2.467, 10.906], [9.373, 6.054, 17.001], [9.554, 3.986, 11.635], [1.512, 2.684, 10.683], [1.71, 0.561, 5.165], [4.26, 3.049, 9.368], [9.264, 5.764, 18.662], [3.375, 7.465, 6.123], [9.518, 6.581, 5.544], [7.555, 1.902, 11.651], [7.717, 8.217, 6.219], [4.358, 5.68, 9.392], [3.365, 7.484, 7.748], [2.111, 4.739, 6.268], [2.448, 8.147, 10.758], [8.258, 4.146, 8.73], [6.875, 0.624, 7.279], [3.033, 4.495, 7.564], [9.944, 7.774, 7.833], [10.056, 7.901, 12.929], [0.353, 3.022, 11.726], [5.924, 9.937, 6.731], [8.842, 2.826, 7.978], [9.664, 9.491, 9.878], [4.935, 7.755, 5.668], [0.576, 4.932, 6.767], [10.242, 9.147, 5.638], [1.459, 8.314, 9.489], [8.289, 10.31, 9.752], [5.802, 2.68, 9.374], [5.98, 1.523, 8.272], [9.967, 6.944, 10.372], [6.144, 9.97, 11.903], [9.027, 4.27, 10.139], [7.828, 6.617, 16.831], [1.67, 0.915, 8.495], [10.326, 1.927, 6.008], [8.086, 10.448, 8.124], [2.136, 4.081, 10.085], [5.866, 8.824, 12.901], [3.882, 2.093, 16.132], [5.459, 7.847, 18.32], [3.5, 5.88, 24.105], [12.527, 1.84, 16.522], [10.505, 7.325, 22.575], [9.375, 2.284, 15.202], [11.981, 10.407, 16.354], [11.564, 8.738, 17.397], [10.475, 4.813, 20.529], [7.306, 10.118, 19.868], [8.748, 3.49, 22.099], [12.231, 3.896, 20.02], [3.493, 3.437, 24.042], [5.153, 5.362, 18.406], [5.249, 4.733, 23.682], [10.603, 7.541, 20.385], [8.75, 4.74, 23.686], [2.753, 7.655, 17.369], [7.003, 11.131, 24.102], [5.313, 3.864, 19.929], [12.247, 8.732, 22.084], [5.442, 8.944, 19.962], [8.435, 2.814, 18.335], [9.73, 9.155, 18.219], [6.574, 1.162, 18.787], [7.916, 2.727, 16.376], [8.753, 11.46, 22.288], [10.506, 11.137, 24.1], [8.786, 3.82, 19.994], [5.253, 6.204, 22.29], [3.743, 7.667, 20.393], [12.068, 11.39, 19.958], [12.25, 11.459, 22.278], [10.636, 2.277, 20.445], [5.248, 3.482, 22.094], [9.422, 4.643, 16.178], [7.003, 2.074, 22.58], [12.253, 9.986, 23.668], [3.501, 2.071, 22.567], [12.242, 3.486, 22.088], [10.554, 10.127, 20.714], [3.534, 4.762, 20.234], [7.037, 11.498, 16.893], [10.501, 3.444, 24.051], [7.003, 7.322, 22.578], [12.15, 2.315, 18.418], [5.254, 9.985, 23.672], [8.763, 8.738, 22.093], [5.256, 8.731, 22.089], [5.255, 11.456, 22.281], [6.997, 5.883, 24.11], [3.156, 2.09, 20.492], [6.901, 2.394, 20.457], [3.502, 8.689, 24.037], [5.314, 2.736, 18.296], [3.471, 6.522, 18.794], [9.007, 9.067, 19.997], [10.513, 8.694, 24.05], [8.752, 6.21, 22.296], [11.829, 3.284, 15.431], [10.501, 2.078, 22.573], [3.502, 7.317, 22.571], [6.871, 6.438, 18.581], [6.996, 3.44, 24.055], [12.081, 5.668, 18.918], [7.008, 8.69, 24.048], [10.502, 5.888, 24.106], [12.252, 6.204, 22.286], [4.916, 10.565, 19.055], [8.758, 9.987, 23.678], [12.248, 4.734, 23.678], [3.504, 11.131, 24.092], [10.312, 3.498, 15.463], [10.537, 7.098, 16.671], [7.036, 0.72, 12.609], [4.936, 9.501, 15.732], [12.352, 9.507, 19.218], [10.437, 0.092, 13.47], [7.561, 6.709, 13.818], [3.812, 4.04, 13.813], [7.078, 4.922, 19.993], [6.187, 3.537, 15.842], [10.656, 6.088, 19.596], [11.601, 8.856, 20.523], [5.13, 2.81, 16.702], [7.201, 7.614, 20.281]]}, "run_times": ["melt and quench of 2 cells with the learned potential PET-MAD, 64 runs (158 atoms): 2,095 to 4,221 s each on 4 vCPUs (AMD EPYC, Intel Xeon).", "r²SCAN relaxation, 125 runs (158 atoms): 93 to 1,151 s each on 16 vCPUs (AMD EPYC, Intel Xeon).", "HSE06 single point, 4 runs (158 atoms): 336 to 896 s each on 16 vCPUs (AMD EPYC, Intel Xeon)."]}